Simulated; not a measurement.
{"property": "migration barrier of a dopant or an impurity", "host": "TiN", "host_structure": "rock-salt", "guest": "C", "defect": "interstitial C", "definition": "The highest point of the lowest path that was found on which the guest can travel without end in at least one direction, counted from the defect's lowest form (a form is a relaxed local minimum). As for diffusion in equilibrium, the path needn't pass through that form, though a guest that starts there has to get out of it first. The guest may take a host atom's site while that atom stays beside it (within 3.3 Å for the lowest form, unless the path has a lower one, and about 4.7 Å on the way). It leaves out the energy to form the defect, and any trapping at others.", "method": "Plane-wave PAW DFT in our DFT code, on the host's r²SCAN lattice, with the supercell fixed and all atoms free. Forms were relaxed from many starts and joined by climbing-image elastic bands, in r²SCAN at 420 eV, in 128 sites with 2×2×2 k-points. In all it took 50 relaxations and 56 bands in r²SCAN. r²SCAN's barrier is from single points on the deciding structures, at 520 eV with 4×4×4 k-points. It has no spin polarisation. There is no zero-point, thermal, spin–orbit or added dispersion term.", "known_errors": "r²SCAN missed 13 measured barriers of H, C, N and O in elemental metals by 0.18 eV on average (at worst 0.60 too high). No compound was checked. The search can miss a lower form or path. A second one, with other random starts and twice the effort, moved 3 of 97 barriers by over 0.1 eV. VASP, on the same structures, came within 0.02 eV of 18 r²SCAN barriers of closed-shell defects in hosts with a gap, on average, and 0.11 at worst.", "migration_barrier_eV": {"r2SCAN": 1.86}, "r2SCAN_barrier_is_for_travel": "in all three dimensions", "directions": {"about": "These are r²SCAN's as relaxed, and those by extent count from form A. Directions and planes are in the conventional cell, and stand for their equivalents, which together may span more dimensions than one path does. All but the lowest had a lighter search, and so are upper bounds.", "r2SCAN_barriers_by_extent_of_travel_eV": {"in all three dimensions": 1.85}}, "path": {"about": "Structures and energies here are r²SCAN's as relaxed, before the final single points, and energies count from form A. A letter stands for all of a form's copies by symmetry, and a hop may be taken either way. Up to five of the lowest forms are listed, with those on the path. Other atoms than those named may lie well off their sites.", "forms": {"A": {"r2SCAN_energy_eV": 0.0, "is": "C on a site of N, with a displaced N atom 1.3 Å from it. Nearest to the guest are 1 N at 1.34 Å and 3 Ti at 2.08 to 2.09 Å."}, "B": {"r2SCAN_energy_eV": 0.15, "is": "C 0.5 Å from a site of N, with a displaced N atom 1.3 Å from it. Nearest to the guest are 1 N at 1.32 Å and 4 Ti at 1.96 to 2.09 Å."}, "C": {"r2SCAN_energy_eV": 0.25, "is": "C on a site of N, with a displaced N atom 3.1 Å from it. Nearest to the guest are 6 Ti at 2.08 to 2.12 Å."}, "D": {"r2SCAN_energy_eV": 0.27, "is": "C 0.6 Å from a site of N, with a displaced N atom 1.3 Å from it. Nearest to the guest are 1 N at 1.26 Å and 1 Ti at 1.82 Å."}, "E": {"r2SCAN_energy_eV": 1.17, "is": "C between the sites. Nearest to the guest are 1 N at 1.36 Å and 3 Ti at 1.93 Å."}, "F": {"r2SCAN_energy_eV": 1.72, "is": "C between the sites. Nearest to the guest are 2 N at 1.45 Å and 2 Ti at 1.93 Å."}}, "hops": [{"hop": 1, "between": ["B", "A"], "largest_moves": "N by 0.6 Å", "r2SCAN_energies_along_it_eV": [0.15, 0.16, 0.11, 0.04, 0.0]}, {"hop": 2, "between": ["B", "E"], "largest_moves": "C by 0.9 Å and N by 0.8 Å", "r2SCAN_energies_along_it_eV": [0.15, 0.12, 0.64, 1.05, 1.17]}, {"hop": 3, "between": ["F", "E"], "largest_moves": "C by 0.5 Å", "r2SCAN_energies_along_it_eV": [1.72, 1.85, 1.55, 1.24, 1.18], "is_the_highest": true}], "a_sequence_of_hops_that_repeats": [1, 2, 3, 3, 2, 1], "at_the_highest_saddle": "Nearest to the guest are 1 N at 1.40 Å, 1 N at 1.69 Å and 3 Ti at 1.92 to 2.08 Å."}, "r2SCAN_as_relaxed_by_sites_in_the_supercell_eV": {"128": 1.85}, "structures": {"about": "The cells are the host's r²SCAN ones. The atoms are those within 4.5 Å of the guest, in Å from it, as r²SCAN relaxed them. The saddle needn't lie beside the lowest form.", "space_group": "Fm-3m (225)", "conventional_cell_ang": [[4.233, 0.0, 0.0], [0.0, 4.233, 0.0], [0.0, 0.0, 4.233]], "supercell_ang": [[0.0, 8.465, 8.465], [8.465, 0.0, 8.465], [8.465, 8.465, 0.0]], "lowest_form": ["C 0.00 0.00 0.00", "N -0.78 -0.77 -0.77", "Ti 2.08 -0.07 -0.07", "Ti -0.07 2.08 -0.07", "Ti -0.07 -0.07 2.08", "Ti -0.04 -0.04 -2.34", "Ti -0.04 -2.34 -0.04", "Ti -2.35 -0.03 -0.03", "N 2.03 2.03 -0.11", "N 2.03 -0.11 2.03", "N -0.11 2.03 2.03", "N 2.02 -0.10 -2.24", "N -0.10 2.02 -2.24", "N 2.02 -2.24 -0.10", "N -0.11 -2.24 2.02", "N -2.24 2.02 -0.10", "N -2.24 -0.10 2.03", "N -0.05 -2.34 -2.34", "N -2.34 -0.05 -2.34", "N -2.34 -2.34 -0.05", "Ti 2.02 2.02 2.02", "Ti 2.02 2.02 -2.23", "Ti 2.02 -2.23 2.02", "Ti -2.23 2.02 2.02", "Ti 2.00 -2.24 -2.24", "Ti -2.24 2.00 -2.24", "Ti -2.24 -2.24 2.00", "Ti -2.20 -2.20 -2.20", "N 4.15 -0.11 -0.11", "N -0.12 4.15 -0.11", "N -0.12 -0.11 4.16", "N -0.11 -0.11 -4.37", "N -0.11 -4.37 -0.10", "N -4.37 -0.11 -0.10"], "highest_saddle": ["C 0.00 0.00 0.00", "N -0.89 0.89 -0.61", "N 1.10 -1.10 -0.68", "Ti 1.37 1.18 -0.63", "Ti -1.18 -1.37 -0.63", "Ti 1.01 -1.02 1.51", "Ti -0.97 0.97 1.63", "N -1.11 -1.25 1.65", "N 1.25 1.11 1.66", "Ti -0.99 0.99 -2.76", "N -1.01 -1.16 -2.69", "N 1.15 1.00 -2.70", "Ti 1.14 -1.14 -2.73", "Ti -0.98 3.12 -0.57", "Ti -3.13 0.97 -0.57", "N 1.16 3.17 -0.58", "N -3.17 -1.16 -0.58", "Ti 3.24 -1.13 -0.57", "Ti 1.13 -3.24 -0.57", "N 3.35 1.00 -0.58", "N -1.01 -3.35 -0.58", "N -0.98 3.09 1.55", "N -3.09 0.97 1.55", "Ti 1.14 3.12 1.57", "Ti -3.12 -1.15 1.57", "N 3.21 -1.12 1.54", "N 1.11 -3.22 1.54", "Ti 3.28 0.99 1.57", "Ti -0.99 -3.28 1.57", "N -0.98 0.98 3.68", "N 1.12 -1.13 3.64", "Ti 1.15 0.99 3.69", "Ti -1.00 -1.15 3.69", "N -0.97 3.09 -2.68", "N -3.09 0.97 -2.68", "Ti 1.14 3.13 -2.71", "Ti -3.13 -1.15 -2.71", "N 3.25 -1.13 -2.69", "N 1.12 -3.25 -2.69", "Ti 3.28 0.99 -2.72", "Ti -0.99 -3.28 -2.72", "N -3.09 3.09 -0.57"]}, "warnings_in_any_run_including_those_set_aside": {"cutoff_below_recommended": "The cutoff of 420 eV is below the recommended 500 eV.", "neb_electronic_states": "The barrier may be based on energies from two different electronic states.", "neb_end_point": "The last end point is at least 0.313 eV higher than another geometry on the same side of the energy maximum, so the barrier from this end point is underestimated.", "barrier_in_doubt": "The path is highest at an end point, so it has no barrier, to the accuracy of force_tolerance.", "changed_orbitals": "An atom's p, d or f electrons moved to other orbitals or atoms between two SCF runs."}, "run_times": ["a stretch of the search, which is many r²SCAN relaxations and elastic bands, in our DFT code, 10 runs (129 atoms): 1,194 to 7,044 s each on 16 vCPUs (AMD EPYC).", "r²SCAN single point, at the higher cutoff and on the finer mesh, in our DFT code, 4 runs (129 atoms): 387 to 481 s each on 16 vCPUs (AMD EPYC)."]}